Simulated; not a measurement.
{"formula": "BiOF", "space_group": "P4/nmm", "property": "effective masses", "method": {"name": "r²SCAN without spin–orbit coupling or phonons, as the bare bands' conductivity masses, averaged over each edge's carriers at 300 K", "program": "The DFT code and BoltzTraP2 26.3.1", "known_error": "Without spin–orbit coupling, masses in compounds of Tl, Pb, Bi, Po or At can be far off, and in our tests on two lead chalcogenides were about four times the measured ones or more."}, "notes": ["A carrier's mass is the harmonic mean over directions.", "The distance to the next band is the least at one k-point, among the states within 0.1 eV of the edge.", "Spin–orbit coupling on its heavy atoms can change the masses markedly.", "The remaining notes are on the crystal's structure and ground state.", "With spin–orbit coupling a gap in r²SCAN is usually too narrow, so it needn't be nearer the real one than the gap without."], "values": {"electron_mass_mₑ": 0.53, "electron_masses_by_direction_mₑ": {"in the ab plane": 0.43, "along c": 1.0}, "electron_density_of_states_mass_mₑ": 0.57, "effective_density_of_conduction_states_at_300_K_per_cm3": 1.1e+19, "conduction_bottom_at": "Z", "distance_to_the_next_conduction_band_eV": 0.96, "hole_mass_mₑ": 2.5, "hole_masses_by_direction_mₑ": {"in the ab plane": 5.6, "along c": 1.2}, "hole_density_of_states_mass_mₑ": 5.2, "effective_density_of_valence_states_at_300_K_per_cm3": 3e+20, "valence_top_at": "Z", "distance_to_the_next_valence_band_eV": 0.79}, "structure": {"origin_choice": 2, "cell": {"a": 3.741, "c": 6.217}, "sites": [["Bi", "2c", 0.25, 0.25, 0.2077], ["O", "2a", 0.75, 0.25, 0], ["F", "2c", 0.25, 0.25, 0.6531]], "relaxed_in": "r²SCAN", "starting_structure": "a measured one from the Crystallography Open Database"}, "ground_state": {"method": "r²SCAN", "program": "dft", "energy_above_hull_meV_per_atom": 0, "magnetic_order": "none"}, "notes_on_the_results": {"notes": ["The remaining notes are on the crystal's structure and ground state.", "Without spin–orbit coupling, a wide gap in r²SCAN of an oxide of Bi is typically within about 10% of the measured edge of absorption."]}, "run_times": {"this_property": ["r²SCAN single point with band energies, 7 runs (6 atoms, 100 k-points): from 3 s (bands at 25 k-points) to 11 s (bands at 320 k-points) on 4 vCPUs, summing to 38 s.", "BoltzTraP2, band interpolation and Boltzmann transport (6 atoms, 3 bands, 522 irreducible k-points): 22 s on 4 vCPUs (Intel Xeon).", "Together these used 4.0 vCPU-minutes."]}}